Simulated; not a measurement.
{"formula": "Pd4ZnIn3", "space_group": "P4/mmm", "property": "orbital make-up of the electronic states", "method": {"name": "r²SCAN, with Löwdin's projections of the states", "program": "our DFT code", "known_error": "In our tests on 61 crystals, our DFT code and VASP agreed within 0.05 eV on a centre and 1 point on a share nine times in ten, but another choice of orbitals often changes a share by 10 to 60% of itself, and typically moves a centre by 0.1 eV, or by 0.3 for an early metal's d and 0.7 for a metal's p."}, "notes": ["Our DFT code projects the states on free atoms' orbitals, made orthogonal by Löwdin's method, and our own script averages over energy, so counts and shares are approximate.", "A shell's centre is the mean energy of the middle 80% of its filled states, over all its element's atoms, and its marks are the means around their 10% and 90% points. Its count includes its share of the bonds, so a formally empty shell has one too.", "In our tests against measurement (in arXiv:1505.05245 and arXiv:2007.11150), r²SCAN put the d states of Zn and Cd 1.6 to 3.2 eV too high.", "Energies are from the Fermi level, and states are counted down to −12 eV, or −17 for Zn 3d, In 5s and In 5p. A shell may have gaps between its marks, so its centre is a mean and needn't be a level. Weight in a distant band can pull a mark far out, and the centre too.", "Densities of states are of both spins, and are converged to about 5%, except beside narrow peaks and in dips. Those at the Fermi level are averaged over about 0.1 eV, so beside a steep edge they take in its tail.", "The rest of the states lies in shells that aren't named, such as most elements' outer s, or in no orbital, as between the atoms. Most metals' empty p shells aren't projected on, so their neighbours' counts and shares take in part of that weight.", "These states are calculated without spin–orbit coupling, which would split In 5p."], "structure": {"cell": {"a": 3.199, "c": 12.951}, "sites": [["Pd", "2g", 0, 0, 0.1114], ["Pd", "2g", 0, 0, 0.3684], ["Zn", "1c", 0.5, 0.5, 0], ["In", "1d", 0.5, 0.5, 0.5], ["In", "2h", 0.5, 0.5, 0.2388]], "relaxed_in": "r²SCAN", "starting_structure": "a calculated one from the Alexandria database"}, "values": {"filled_shells": {"Pd 4d": {"electrons_per_atom": 9.4, "centre_eV": -3.33, "lower_mark_eV": -5.0, "upper_mark_eV": -2.0}, "Zn 3d": {"electrons_per_atom": 10.0, "centre_eV": -7.46, "lower_mark_eV": -7.7, "upper_mark_eV": -6.8}, "In 5s": {"electrons_per_atom": 1.0, "centre_eV": -6.84, "lower_mark_eV": -9.2, "upper_mark_eV": -2.4}, "In 5p": {"electrons_per_atom": 2.1, "centre_eV": -3.96, "lower_mark_eV": -7.8, "upper_mark_eV": -0.7}}, "states_at_the_fermi_level_per_eV_per_atom": 0.33, "mean_states_per_eV_per_atom_in_ranges_from_the_fermi_level": {"−1.5 to 0 eV": 0.37, "−0.3 to 0 eV": 0.33, "0 to 0.3 eV": 0.32, "0 to 1.5 eV": 0.27}, "shares_at_the_fermi_level_percent": {"In 5p": 36, "Pd 4d": 33, "In 5s": 10, "the rest": 21}, "states_at_the_fermi_level_per_eV_per_atom_of_its_element": {"Pd 4d": 0.22, "Zn 3d": 0.008, "In 5s": 0.087, "In 5p": 0.32}}, "ground_state": {"method": "r²SCAN", "program": "our DFT code", "energy_above_hull_meV_per_atom": 22, "magnetic_order": "none"}, "notes_on_the_results": {"notes": ["Within 1.5 eV of the Fermi level the density of states, per eV and atom and averaged over about 0.1 eV, is highest (0.49) at −1.00 eV. It stays above half of that from −1.33 to +0.97 eV. Within 1.5 eV of the Fermi level it is lowest (0.18) at the lower end of that range."]}, "run_times": {"this_property": ["Our DFT code, r²SCAN single point with density of states (8 atoms, 363 k-points, 2,205-point k-mesh for the density of states): 12 s on 16 vCPUs (AMD EPYC)."]}}